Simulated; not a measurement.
{"material": "amorphous SiO₂/largely crystalline HfO₂ with an oxide layer of 75% Ca and 25% La", "family": "dipole layers between amorphous silica and largely crystalline hafnia", "design": {"dopant": "La", "codopant": "Ca", "share": 75}, "added_cations_1e14_per_cm2": {"Ca": 5.44, "La": 1.81}, "method": "Learned potentials made this structure. NEP89 quenched the two films, and PET-MAD relaxed them, and then, with every mass set to 25 u, melted the middle of the stack at 5000 K, held it at 3200 K for 4.5 ps, cooled it to 1400 K in 9 ps and then to 100 K, and relaxed it. r²SCAN at 500 eV (PAW, Γ point, dipole correction) then relaxed it for up to 12 steps, towards 0.12 eV/Å. Atoms tagged 0 stayed where the potentials put them, and those tagged 2 moved as one body. The undoped stacks' and crystalline oxides' values were calculated beforehand in the DFT code, with the same PAW files. A threshold shift is the vacuum step of a blank, which is the same stack with a layer of HfO₂, less this stack's.", "check_against_measurements": "This method missed its check: for six elements, differences between mean shifts were 0.32 V off, where 0.25 was allowed and predicting no change gives 0.44. That supports a large change's direction, and not its size. The other quantities are unchecked. No measured shift was compared for Ca.", "limits": "There is no silicon channel, gate metal or fixed charge, and the layer was put at the interface by hand. The potentials have no explicit long-range electrostatics. PET-MAD's energies favour large dipoles more than r²SCAN's do, so it probably exaggerates differences between layers. The slab's free faces can set its gap. The melt's height is fixed by an assumed volume for each oxide, which the added thickness mostly repeats.", "note": "This is one small glass. Its step scatters from glass to glass by 0.6 to 1.2 V, depending on the layer, so only the mean of many is a prediction. A state's shares are as the DFT code divides it among the atoms, and another division would give other shares.", "zero_of_the_shifts": "The blank only adds HfO₂ to HfO₂, which should shift nothing, yet its vacuum step lies 0.26 ± 0.05 V from that of the stack with no layer, for an unknown cause. So the zero of these shifts is unsure by about that much, and those from the blank were mostly more negative than the measured ones.", "threshold_shift_of_all_cells_V": {"mean": -0.811, "standard_error": 0.077, "cells": 128, "mean_from_the_stack_with_no_layer": -0.547}, "r2SCAN": {"vacuum_step_hafnia_less_silica_eV": -2.085, "slab_gap_eV": 3.748, "highest_filled_state_shares": {"O": 0.95, "Si": 0.04, "Hf": 0.0, "Ca": 0.01, "La": 0.0}, "lowest_empty_state_shares": {"O": 0.39, "Si": 0.0, "Hf": 0.6, "Ca": 0.0, "La": 0.0}, "threshold_shift_V": 0.405, "largest_force_left_eV_per_angstrom": 0.1, "dopants": {"Ca": {"effective_coordination_number": 5.01, "oxygen_bond_angstrom": 2.37, "share_of_its_oxygens_on_Si": 0.59, "share_of_its_oxygens_on_Hf": 0.55}, "La": {"effective_coordination_number": 6.36, "oxygen_bond_angstrom": 2.472, "share_of_its_oxygens_on_Si": 0.69, "share_of_its_oxygens_on_Hf": 0.38}}, "Si_O_Si_bridges": 39, "oxygens_on_one_Si": 18, "O_O_bonds": 0}, "structure_from_the_learned_potentials": {"cell_angstrom": [10.5, 10.5, 29.0], "elements": "O O Si O O Si O Si Si O O O Si O O O O O O O O O O Si O O O O O Si Si O Si Si O O O O Si O O O O Si Si O Si Si Si O O Si Si O Si O O O Si O O O Si O Si O O Si O O O Si O O Hf O O O Hf O Hf O O O O O O Hf O O Hf O O O O O Hf O Hf O Hf O Hf O Hf Hf O Hf Hf Hf O Hf O O Hf O O Hf O Hf O Hf O O O O O O O O Hf Hf O Hf O O O O Hf O Hf O O O Ca Ca O O O O La Ca O Ca O O Ca O O Ca La", "tags": "10111001000001111011110001100110010111100010001010000010110100100001101012122121121112211211112112221122221222212121212211221221111211122221121211111111111111111", "positions_angstrom": [[6.426, 6.979, 11.064], [4.267, 9.809, 8.793], [4.84, 1.082, 10.866], [2.439, 7.447, 12.345], [3.371, 4.871, 11.236], [1.011, 0.326, 6.746], [6.202, 9.382, 6.872], [9.348, 8.545, 12.474], [4.406, 6.244, 7.214], [1.91, 1.123, 5.644], [3.037, 5.492, 7.605], [6.726, 3.792, 5.185], [10.164, 8.204, 6.633], [1.162, 6.951, 10.022], [9.202, 9.645, 13.624], [4.937, 10.35, 11.894], [8.07, 2.864, 11.712], [7.624, 4.59, 7.603], [2.452, 9.195, 10.41], [9.395, 7.037, 13.048], [4.784, 2.439, 11.819], [3.385, 1.145, 10.062], [8.337, 10.475, 7.863], [10.288, 6.881, 9.174], [7.386, 8.302, 8.912], [1.769, 3.956, 9.343], [0.246, 8.844, 11.681], [5.408, 3.419, 7.466], [9.9, 5.67, 8.168], [6.301, 9.358, 16.308], [3.725, 3.95, 15.203], [10.489, 1.35, 7.451], [3.357, 1.663, 6.171], [1.787, 4.263, 10.952], [8.288, 2.269, 6.531], [5.435, 10.446, 15.52], [4.283, 4.006, 13.66], [8.166, 8.891, 11.405], [7.643, 7.729, 10.396], [9.252, 4.658, 5.681], [2.946, 2.609, 7.452], [0.332, 9.541, 6.02], [2.731, 9.456, 16.909], [2.288, 4.052, 7.78], [7.985, 3.82, 6.213], [8.599, 2.178, 9.167], [7.446, 2.482, 10.318], [4.647, 9.438, 7.252], [2.835, 10.307, 9.309], [0.233, 6.815, 5.998], [1.908, 10.267, 7.97], [6.268, 4.406, 8.456], [8.918, 1.454, 7.769], [4.84, 5.424, 5.849], [3.711, 3.592, 12.202], [10.433, 8.205, 8.247], [5.649, 9.419, 17.855], [6.595, 3.86, 9.9], [7.622, 9.087, 7.526], [9.003, 6.772, 10.201], [4.16, 0.255, 6.399], [5.475, 5.844, 8.423], [1.546, 8.063, 11.17], [4.175, 7.852, 7.005], [10.364, 5.351, 6.636], [8.543, 8.26, 6.473], [1.026, 4.237, 6.779], [1.215, 9.258, 16.382], [0.531, 4.964, 11.619], [4.233, 2.712, 5.255], [6.277, 1.311, 10.117], [5.255, 3.833, 5.87], [7.662, 1.654, 14.33], [6.742, 0.77, 23.755], [6.935, 6.255, 19.738], [6.745, 4.269, 23.765], [1.49, 0.768, 23.756], [0.692, 4.276, 20.085], [2.786, 9.51, 23.386], [0.333, 0.778, 20.151], [7.074, 6.066, 16.068], [9.512, 2.518, 21.996], [5.896, 4.328, 20.04], [5.488, 0.755, 20.189], [2.272, 4.633, 15.263], [9.183, 7.77, 23.808], [6.79, 6.016, 21.803], [8.436, 3.455, 14.962], [7.967, 8.106, 19.272], [6.786, 9.52, 21.798], [4.777, 4.288, 18.224], [2.677, 0.548, 19.253], [0.259, 7.727, 20.14], [7.864, 9.848, 16.436], [6.791, 2.526, 21.801], [0.519, 0.102, 15.742], [9.779, 4.23, 18.244], [1.538, 6.014, 21.803], [2.788, 2.514, 23.389], [6.742, 7.771, 23.756], [9.588, 7.476, 18.225], [6.075, 6.003, 17.949], [8.038, 9.516, 23.382], [4.258, 9.512, 21.996], [0.124, 0.768, 22.282], [8.039, 2.516, 23.386], [4.841, 4.647, 16.171], [8.039, 6.016, 23.388], [2.787, 6.011, 23.391], [0.124, 7.766, 22.282], [3.932, 7.764, 23.813], [8.948, 0.326, 15.112], [3.936, 4.262, 23.815], [10.124, 4.055, 14.277], [5.373, 7.764, 22.285], [3.347, 5.627, 18.664], [4.261, 6.014, 22.002], [1.711, 2.372, 19.655], [1.49, 7.763, 23.758], [0.127, 4.267, 22.286], [3.386, 2.967, 18.777], [1.536, 9.494, 19.674], [9.183, 0.764, 23.807], [9.51, 9.518, 21.99], [8.343, 4.449, 16.767], [3.931, 0.758, 23.809], [1.541, 2.524, 21.802], [5.579, 7.74, 20.189], [0.524, 6.0, 18.026], [7.854, 0.491, 19.292], [6.576, 9.548, 19.691], [5.378, 4.266, 22.29], [0.715, 2.718, 17.942], [6.899, 2.264, 19.655], [8.7, 2.939, 19.209], [4.263, 2.516, 22.002], [1.537, 9.515, 21.799], [9.186, 4.265, 23.809], [5.372, 0.764, 22.283], [8.77, 5.737, 19.199], [1.722, 6.164, 19.659], [1.494, 4.266, 23.764], [8.655, 7.108, 16.556], [9.511, 6.017, 21.999], [5.564, 1.228, 13.737], [9.65, 0.935, 18.163], [9.425, 2.045, 16.136], [5.915, 2.553, 17.964], [0.983, 7.896, 15.599], [3.523, 2.361, 15.571], [0.917, 6.176, 13.991], [1.096, 2.606, 15.54], [7.312, 5.036, 14.396], [4.59, 8.099, 11.608], [6.029, 7.834, 15.822], [0.314, 9.208, 17.912], [8.73, 5.043, 11.965], [2.748, 7.97, 19.494], [2.195, 2.985, 12.016], [4.111, 7.609, 17.722], [4.124, 0.93, 17.423]]}, "structure_after_r2SCAN": {"cell_angstrom": [10.5, 10.5, 29.0], "elements": "O O Si O O Si O Si Si O O O Si O O O O O O O O O O Si O O O O O Si Si O Si Si O O O O Si O O O O Si Si O Si Si Si O O Si Si O Si O O O Si O O O Si O Si O O Si O O O Si O O Hf O O O Hf O Hf O O O O O O Hf O O Hf O O O O O Hf O Hf O Hf O Hf O Hf Hf O Hf Hf Hf O Hf O O Hf O O Hf O Hf O Hf O O O O O O O O Hf Hf O Hf O O O O Hf O Hf O O O Ca Ca O O O O La Ca O Ca O O Ca O O Ca La", "tags": "10111001000001111011110001100110010111100010001010000010110100100001101012122121121112211211112112221122221222212121212211221221111211122221121211111111111111111", "positions_angstrom": [[6.426, 6.981, 11.069], [4.267, 9.809, 8.793], [4.836, 1.098, 10.895], [2.402, 7.452, 12.345], [3.354, 4.89, 11.202], [1.011, 0.326, 6.746], [6.202, 9.382, 6.872], [9.353, 8.587, 12.43], [4.406, 6.244, 7.214], [1.91, 1.123, 5.644], [3.037, 5.492, 7.605], [6.726, 3.792, 5.185], [10.164, 8.204, 6.633], [1.173, 6.94, 10.005], [9.235, 9.729, 13.543], [4.883, 10.372, 11.932], [8.092, 2.877, 11.714], [7.624, 4.59, 7.603], [2.467, 9.19, 10.403], [9.393, 7.086, 13.03], [4.764, 2.466, 11.838], [3.392, 1.152, 10.064], [8.337, 10.475, 7.863], [10.288, 6.881, 9.174], [7.386, 8.302, 8.912], [1.752, 3.949, 9.333], [0.229, 8.863, 11.6], [5.408, 3.419, 7.466], [9.9, 5.67, 8.168], [6.139, 9.256, 16.278], [3.599, 3.865, 15.177], [10.489, 1.35, 7.451], [3.357, 1.663, 6.171], [1.77, 4.279, 10.928], [8.288, 2.269, 6.531], [5.218, 10.321, 15.522], [4.179, 4.058, 13.654], [8.144, 8.907, 11.389], [7.636, 7.733, 10.391], [9.252, 4.658, 5.681], [2.946, 2.609, 7.452], [0.332, 9.541, 6.02], [2.55, 9.393, 17.002], [2.288, 4.052, 7.78], [7.985, 3.82, 6.213], [8.599, 2.178, 9.167], [7.454, 2.479, 10.327], [4.647, 9.438, 7.252], [2.84, 10.314, 9.309], [0.233, 6.815, 5.998], [1.908, 10.267, 7.97], [6.268, 4.406, 8.456], [8.918, 1.454, 7.769], [4.84, 5.424, 5.849], [3.683, 3.619, 12.177], [10.433, 8.205, 8.247], [5.534, 9.318, 17.841], [6.601, 3.856, 9.9], [7.622, 9.087, 7.526], [9.004, 6.784, 10.202], [4.16, 0.255, 6.399], [5.475, 5.844, 8.423], [1.54, 8.065, 11.146], [4.175, 7.852, 7.005], [10.364, 5.351, 6.636], [8.543, 8.26, 6.473], [1.026, 4.237, 6.779], [1.053, 9.188, 16.404], [0.516, 4.983, 11.596], [4.233, 2.712, 5.255], [6.274, 1.316, 10.152], [5.255, 3.833, 5.87], [7.426, 1.61, 14.32], [6.642, 0.661, 23.726], [6.828, 6.148, 19.716], [6.645, 4.161, 23.736], [1.391, 0.659, 23.727], [0.574, 4.163, 20.065], [2.686, 9.402, 23.358], [0.209, 0.676, 20.108], [6.962, 5.994, 16.059], [9.412, 2.409, 21.967], [5.777, 4.213, 20.028], [5.396, 0.647, 20.159], [2.126, 4.498, 15.256], [9.083, 7.661, 23.779], [6.69, 5.908, 21.774], [8.291, 3.415, 14.852], [7.861, 7.984, 19.282], [6.687, 9.411, 21.769], [4.655, 4.181, 18.223], [2.592, 0.464, 19.326], [0.147, 7.621, 20.123], [7.693, 9.764, 16.336], [6.691, 2.417, 21.772], [0.335, 0.032, 15.804], [9.658, 4.124, 18.172], [1.439, 5.905, 21.774], [2.689, 2.405, 23.36], [6.643, 7.662, 23.728], [9.475, 7.361, 18.224], [5.967, 5.89, 17.932], [7.938, 9.408, 23.353], [4.159, 9.404, 21.967], [0.025, 0.659, 22.253], [7.939, 2.407, 23.357], [4.677, 4.55, 16.186], [7.939, 5.908, 23.359], [2.687, 5.903, 23.362], [0.024, 7.658, 22.253], [3.832, 7.655, 23.784], [8.76, 0.301, 15.05], [3.837, 4.153, 23.786], [9.98, 4.023, 14.17], [5.273, 7.655, 22.256], [3.25, 5.523, 18.709], [4.161, 5.905, 21.974], [1.574, 2.272, 19.619], [1.39, 7.655, 23.729], [0.028, 4.158, 22.257], [3.228, 2.864, 18.678], [1.43, 9.399, 19.633], [9.083, 0.655, 23.778], [9.41, 9.409, 21.961], [8.246, 4.374, 16.691], [3.831, 0.65, 23.78], [1.441, 2.415, 21.773], [5.468, 7.636, 20.158], [0.412, 5.892, 18.001], [7.749, 0.382, 19.229], [6.486, 9.442, 19.664], [5.278, 4.157, 22.261], [0.589, 2.608, 17.894], [6.798, 2.152, 19.623], [8.581, 2.832, 19.136], [4.164, 2.408, 21.973], [1.437, 9.406, 21.77], [9.087, 4.156, 23.78], [5.273, 0.655, 22.254], [8.655, 5.612, 19.166], [1.597, 6.052, 19.645], [1.394, 4.158, 23.735], [8.523, 7.052, 16.561], [9.411, 5.908, 21.97], [5.265, 1.21, 13.845], [9.541, 0.842, 18.077], [9.296, 2.015, 16.024], [5.796, 2.449, 17.945], [0.885, 7.833, 15.596], [3.465, 2.246, 15.44], [0.864, 6.135, 13.954], [0.949, 2.511, 15.408], [7.174, 5.018, 14.362], [4.579, 8.098, 11.613], [5.876, 7.731, 15.8], [0.156, 9.102, 17.914], [8.711, 5.05, 11.93], [2.619, 7.859, 19.503], [2.17, 3.006, 11.991], [3.995, 7.51, 17.763], [3.991, 0.832, 17.439]]}, "run_times": ["melt and quench of 2 cells with the learned potential PET-MAD, 64 runs (161 atoms): 1,942 to 5,912 s each on 4 vCPUs (AMD EPYC, Intel Xeon).", "r²SCAN relaxation, 128 runs (161 atoms): 113 to 760 s each on 16 vCPUs (AMD EPYC, Intel Xeon).", "HSE06 single point, 4 runs (161 atoms): 579 to 783 s each on 16 vCPUs (AMD EPYC, Intel Xeon)."]}